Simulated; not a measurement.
{"material": "amorphous Hf₄₁Ta₃₇Ge₂₂ oxide", "nominal_atomic_percent": {"Ge": 6.91, "Hf": 12.87, "O": 68.6, "Ta": 11.62}, "how_its_cells_were_made": "The learned potential PET-MAD-S 1.6 cooled 6 melts of about 102 atoms (starting temperature 4200 to 4500 K) at 93 to 99 K/ps, with its pressure corrected to DFT's, to 45% of their starting temperature, and then to 300 K in a few ps. VASP, in r²SCAN+rVV10 without spin, then relaxed each glass's atoms and volume at 0 K. Springs kept the hot anions from pairing. So fast a quench leaves more disorder than a real glass has, and the composition may really crystallise or unmix.", "cell": "Number 2 of 6. One cell's values scatter about the glass's.", "atoms_in_the_cell": {"Ge": 7, "Hf": 13, "O": 70, "Ta": 12}, "structure": {"method": "A learned potential's quench, last relaxed in r²SCAN+rVV10 by our DFT code.", "cubic_cell_side_angstrom": 10.974, "positions_angstrom": {"Ge": [[8.65, 6.68, 1.38], [7.37, 10.33, 4.39], [8.03, 4.79, 6.64], [2.82, 8.99, 7.81], [4.54, 3.11, 9.87], [0.01, 6.87, 3.37], [5.16, 10.54, 6.65]], "Hf": [[2.77, 0.46, 9.41], [10.59, 5.33, 10.26], [4.3, 1.04, 1.61], [2.83, 5.59, 8.08], [6.9, 9.72, 0.83], [0.15, 10.6, 7.18], [2.06, 9.67, 1.83], [0.73, 8.16, 10.22], [6.04, 5.84, 3.66], [2.72, 6.33, 1.55], [4.73, 8.98, 3.38], [2.71, 4.98, 4.86], [9.35, 1.69, 5.46]], "O": [[0.3, 8.31, 2.34], [10.96, 9.78, 0.31], [2.49, 4.4, 1.32], [1.1, 4.71, 8.87], [10.53, 2.9, 6.63], [0.08, 3.97, 0.63], [4.29, 3.4, 5.34], [6.45, 8.48, 10.28], [5.48, 7.55, 4.68], [3.56, 10.57, 2.86], [4.03, 5.85, 6.41], [4.16, 1.84, 8.69], [10.53, 7.54, 4.89], [6.44, 10.47, 7.81], [9.11, 10.42, 3.79], [9.69, 7.08, 10.95], [7.7, 9.26, 5.68], [7.19, 7.78, 7.6], [2.69, 1.16, 5.06], [1.5, 5.99, 3.42], [8.52, 4.93, 0.12], [3.51, 10.88, 7.27], [3.91, 4.56, 9.29], [9.98, 8.83, 7.16], [1.61, 3.42, 4.42], [10.65, 1.09, 8.78], [0.61, 10.8, 2.82], [2.37, 3.62, 7.07], [5.21, 1.78, 3.24], [8.71, 10.88, 1.08], [3.8, 2.52, 0.36], [4.29, 6.42, 0.33], [2.44, 7.49, 8.77], [8.44, 1.83, 10.26], [6.61, 9.82, 2.89], [6.2, 3.29, 10.3], [1.47, 8.93, 6.63], [1.39, 9.93, 8.92], [10.88, 6.99, 8.72], [4.91, 6.92, 8.62], [1.77, 2.34, 9.84], [7.45, 4.56, 8.27], [0.04, 1.43, 0.53], [4.39, 8.7, 6.79], [2.79, 0.07, 0.4], [3.91, 9.55, 9.31], [1.17, 6.38, 0.16], [8.58, 8.48, 1.79], [4.09, 5.52, 3.37], [7.43, 1.12, 4.69], [9.5, 5.74, 6.66], [10.29, 2.21, 3.77], [2.13, 1.87, 2.29], [3.0, 8.09, 2.84], [7.02, 6.39, 2.05], [2.52, 8.38, 0.3], [5.06, 8.79, 1.3], [6.75, 5.73, 5.81], [9.86, 3.69, 9.1], [7.91, 3.2, 5.91], [1.69, 1.3, 7.58], [5.43, 10.27, 4.93], [0.23, 0.56, 5.43], [8.87, 10.03, 9.33], [9.1, 0.2, 6.86], [1.46, 6.05, 6.34], [5.81, 0.36, 0.59], [6.64, 3.98, 3.76], [5.27, 1.43, 6.35], [9.68, 5.98, 2.65]], "Ta": [[1.57, 2.87, 0.72], [10.85, 7.09, 6.74], [9.94, 9.87, 2.2], [5.97, 2.53, 4.7], [5.57, 7.11, 6.83], [8.1, 9.52, 7.61], [1.1, 1.64, 3.94], [3.36, 1.98, 6.56], [8.0, 3.64, 9.87], [9.81, 0.54, 10.43], [4.63, 8.01, 10.38], [0.58, 2.94, 8.17]]}}, "density": {"method": "The volume that VASP's r²SCAN+rVV10 gave after the learned potential's quench.", "known_error": "It was 4% from the measured density (root mean square) in 45 oxide glasses and dense films.", "g_per_cm3": 7.69}, "thermal_conductivity": {"method": "Calculated by the harmonic theory of Allen and Feldman, in r²SCAN+rVV10 without spin, by our plane-wave PAW DFT code. That relaxed the cell's atoms again at its volume, to 0.003 eV/Å, and found its force constants by perturbation theory, at 500 eV and Γ. They were interpolated to 4×4×4 wavevectors, with the long-ranged forces of the Born charges. A mode's diffusivity sums its couplings to the others by the heat flux, and we gave that sum's delta function a Gaussian's standard deviation of 1.1 meV, which is four spacings of the lower half of the modes. The modes have Bose–Einstein statistics, and the structure is frozen at every temperature. Anharmonicity, the long free paths of sound waves, any electrons' heat and a film's interfaces are left out.", "known_error": "It usually reads low, and it failed its check on films. For about 55 bulk oxide glasses at room temperature, it gave a median 0.8 of the measured value, and 0.65 to 1.1 for eight in ten. About a quarter of those were measured as diffusivities, which we multiplied by our own heat capacities. For 19 oxide and nitride films the median was 0.8 too, but that range was 0.5 to 1.6, and it predicted the changes between one laboratory's films no better than assuming none. In–Zn and In–Ga–Zn oxides read 0.45 to 0.75, and no oxide of Hf or Zr could be checked. Other temperatures are nearly unchecked, and the cold values can be much lower still, as Si₃N₄'s was at 100 K.", "at_300_k_w_per_m_k": 0.725, "along_x_y_and_z_at_300_k_w_per_m_k": [0.732, 0.758, 0.684], "by_temperature_w_per_m_k": {"100 K": 0.353, "150 K": 0.488, "200 K": 0.591, "250 K": 0.668, "300 K": 0.725, "400 K": 0.799, "500 K": 0.842, "600 K": 0.868}}, "dielectric_response": {"method": "Perturbation theory in r²SCAN+rVV10 by our DFT code, on a shifted 2×2×2 mesh, with the ions' part from the harmonic modes at Γ. One soft mode can dominate that part in a cell.", "known_error": "These weren't themselves checked against measurements. In 356 oxide cells both constants were a median 2% above those of a method in VASP, whose static constant erred by about 25% against measured oxides. That one was 1.6 to 1.8 times too high for five of nine films with much La or Zr, and only 0.4 to 0.6 of the four highest measured constants, those of Nb₂O₅, SrTa₂O₆, LaLuO₃ and a bismuth borate.", "electronic_dielectric_constant": 4.15, "static_dielectric_constant": 18.4, "mean_born_charges_e": {"Ge": 4.01, "Hf": 5.02, "O": -2.38, "Ta": 6.14}}, "run_times": ["r²SCAN+rVV10 relaxation, perturbation theory with a field and Allen–Feldman sums in our DFT code (102 atoms): 876 s on 16 vCPUs (AMD EPYC)."]}